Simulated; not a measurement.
{"material": "Si/Si₀.₆₅₆₂₅Ge₀.₃₄₃₇₅ on Ge(001)", "family": "junctions of silicon, germanium and tin", "design": {"substrate": "Ge", "face": "001", "first": "Si", "second": "Si0.65625Ge0.34375"}, "junction": "Si/Si₀.₆₅₆₂₅Ge₀.₃₄₃₇₅ on Ge(001)", "substrate": "Ge", "face": "001", "method": "VASP. Each layer is strained to the substrate's lattice and relaxed in r²SCAN+rVV10. Its band edges are HSE06's, plus the shift that spin–orbit coupling gives the valence edge in r²SCAN. A superlattice of the two, relaxed in r²SCAN, lines them up. An alloy's conduction edge is the centre of its lowest unfolded valley. Its valence edge comes from the centre of its cell's three top levels, split again by the standard three-band formula, with its parents' calculated splitting under this strain and the cell's own strength of spin–orbit coupling.", "check_against_measurements": {"summary": "Against 19 measured junctions on (001), the barrier for holes missed by 0.10 eV on average, which passed narrowly. Most were measured by only one laboratory each, 17 have pure silicon as one side, and only three differ in tin, by up to 10%. The four barriers for electrons all join silicon to alloys with at most 35% germanium, so those in germanium-rich or tin alloys are unchecked, as are junctions of germanium with its tin alloys, the (110) face and the gaps.", "properties": {"barrier for holes": {"bar": "met", "least_change_taken_as_resolved": "0.2 eV"}, "barrier for electrons": {"bar": "missed, with only four measured junctions against the six needed, though those were 0.05 eV off on average", "least_change_taken_as_resolved": "0.2 eV"}}}, "limits": "The atoms are at rest and the interfaces abrupt. Each layer is taken as coherent and uniform, whether or not it could be grown so. This method's gaps are mostly too small, by up to about 0.3 eV in cubic III–V compounds, 0.5 in cubic II–VI ones and 0.9 in ZnO, so it can close a narrow gap that is really open. Against the centre of the top levels in cells of 256 atoms, in r²SCAN without spin–orbit coupling, an alloy's valence edge was mostly within 0.04 eV, but up to 0.12 too low in alloys of very unlike anions, whose highest, partly localised level lay up to 0.18 above it. The small cell also mixes the valleys, so the conduction edge can lie 0.3 eV above the cell's lowest level, and is then uncertain by about 0.1.", "definition": "A barrier is the step in energy that a carrier meets in passing from the first layer into the second, as the mean of the superlattice's two interfaces. For electrons it is the second layer's conduction edge less the first's, and for holes the first layer's valence edge less the second's.", "barriers_eV": {"HSE06": {"electrons": 0.287, "holes": -0.157}, "HSE06 with spin–orbit coupling": {"electrons": 0.287, "holes": -0.166}}, "alignment_as_calculated": "of type II, with electrons in the first layer and holes in the second, whose edges lie 0.30 eV apart, though its smaller barrier is near enough to zero for the method's error to change the type", "first_layer": {"material": "Si", "cell": "four atoms", "unstrained_a_by_Vegards_law_A": 5.432, "mean_strain_in_plane_percent": 4.01, "strain_along_growth_axis_percent": -3.08, "mean_tensile_stress_in_plane_GPa": 6.6, "mean_bond_lengths_A": {"Si–Si": 2.392}, "band_gap_eV": {"HSE06": 0.469, "HSE06 with spin–orbit coupling": 0.469}, "HSE06_valleys_above_conduction_edge_eV": {"Δ": [0.65, 0.65, -0.0], "X": [0.78, 0.78, 0.22], "L": [1.11, 1.11, 1.11, 1.11], "Γ": [2.34]}, "r2SCAN_splitting_of_top_two_valence_bands_eV": 0.465, "structure_before_relaxing": {"cell_A": [[3.995, 0.0, 0.0], [0.0, 3.995, 0.0], [0.0, 0.0, 5.235]], "symbols": ["Si", "Si", "Si", "Si"], "positions_A": [[0.0, 0.0, 0.654], [1.998, 0.0, 1.963], [1.998, 1.998, 3.272], [0.0, 1.998, 4.58]]}, "structure_after_relaxing": {"cell_A": [[3.995, 0.0, 0.0], [0.0, 3.995, 0.0], [0.0, 0.0, 5.265]], "symbols": ["Si", "Si", "Si", "Si"], "positions_A": [[-0.0, 0.0, 0.658], [1.998, -0.0, 1.974], [1.998, 1.998, 3.29], [0.0, 1.998, 4.607]]}}, "second_layer": {"material": "Si0.65625Ge0.34375", "cell": "one special quasirandom structure of 32 atoms", "unstrained_a_by_Vegards_law_A": 5.507, "mean_strain_in_plane_percent": 2.6, "strain_along_growth_axis_percent": -2.19, "mean_tensile_stress_in_plane_GPa": 4.3, "mean_bond_lengths_A": {"Ge–Ge": 2.462, "Si–Ge": 2.419, "Si–Si": 2.385}, "band_gap_eV": {"HSE06": 0.6, "HSE06 with spin–orbit coupling": 0.589}, "HSE06_valleys_above_conduction_edge_eV": {"Δ": [0.45, 0.45, 0.0], "X": [0.54, 0.53, 0.17], "L": [0.7, 0.68, 0.68, 0.7], "Γ": [1.81]}, "splitting_of_top_two_valence_bands_from_its_parents_under_this_strain_eV": 0.298, "small_cells_own_highest_level_above_the_valence_edge_eV": 0.001, "structure_before_relaxing": {"cell_A": [[7.99, 0.0, 0.0], [0.0, 7.99, 0.0], [0.0, 0.0, 10.752]], "symbols": ["Si", "Si", "Si", "Ge", "Si", "Si", "Si", "Si", "Ge", "Ge", "Ge", "Si", "Ge", "Si", "Si", "Si", "Si", "Ge", "Ge", "Si", "Si", "Si", "Si", "Ge", "Ge", "Si", "Ge", "Si", "Si", "Si", "Ge", "Si"], "positions_A": [[0.0, 0.0, 0.672], [1.998, 0.0, 2.016], [1.998, 1.998, 3.36], [0.0, 1.998, 4.704], [0.0, 0.0, 6.048], [1.998, 0.0, 7.392], [1.998, 1.998, 8.736], [0.0, 1.998, 10.08], [0.0, 3.995, 0.672], [1.998, 3.995, 2.016], [1.998, 5.993, 3.36], [0.0, 5.993, 4.704], [0.0, 3.995, 6.048], [1.998, 3.995, 7.392], [1.998, 5.993, 8.736], [0.0, 5.993, 10.08], [3.995, 0.0, 0.672], [5.993, 0.0, 2.016], [5.993, 1.998, 3.36], [3.995, 1.998, 4.704], [3.995, 0.0, 6.048], [5.993, 0.0, 7.392], [5.993, 1.998, 8.736], [3.995, 1.998, 10.08], [3.995, 3.995, 0.672], [5.993, 3.995, 2.016], [5.993, 5.993, 3.36], [3.995, 5.993, 4.704], [3.995, 3.995, 6.048], [5.993, 3.995, 7.392], [5.993, 5.993, 8.736], [3.995, 5.993, 10.08]]}, "structure_after_relaxing": {"cell_A": [[7.99, 0.0, 0.0], [0.0, 7.99, 0.0], [0.0, 0.0, 10.772]], "symbols": ["Si", "Si", "Si", "Ge", "Si", "Si", "Si", "Si", "Ge", "Ge", "Ge", "Si", "Ge", "Si", "Si", "Si", "Si", "Ge", "Ge", "Si", "Si", "Si", "Si", "Ge", "Ge", "Si", "Ge", "Si", "Si", "Si", "Ge", "Si"], "positions_A": [[0.034, 0.007, 0.64], [2.003, 0.021, 1.999], [2.027, 1.961, 3.371], [0.03, 1.967, 4.721], [0.003, -0.022, 6.089], [1.997, -0.007, 7.405], [1.976, 1.99, 8.721], [0.001, 1.971, 10.055], [-0.019, 3.988, 0.641], [1.997, 3.973, 2.049], [1.998, 6.032, 3.402], [0.0, 6.022, 4.751], [0.011, 4.018, 6.093], [2.022, 4.002, 7.439], [2.004, 6.001, 8.749], [0.029, 6.018, 10.084], [3.963, -0.021, 0.656], [5.989, -0.009, 1.969], [5.962, 2.012, 3.368], [3.966, 1.992, 4.743], [3.991, 0.006, 6.075], [5.993, 0.022, 7.379], [6.015, 1.982, 8.719], [3.995, 1.967, 10.06], [4.014, 4.019, 0.658], [5.993, 4.003, 2.02], [5.992, 5.977, 3.4], [3.995, 5.996, 4.772], [3.983, 3.988, 6.078], [5.968, 3.974, 7.412], [5.985, 6.009, 8.749], [3.965, 6.024, 10.09]]}}, "superlattice_before_relaxing": {"cell_A": [[7.99, 0.0, 0.0], [0.0, 7.99, 0.0], [0.0, 0.0, 31.953]], "symbols": ["Si", "Si", "Si", "Si", "Si", "Si", "Si", "Si", "Si", "Si", "Si", "Si", "Si", "Si", "Si", "Si", "Si", "Si", "Si", "Si", "Si", "Si", "Si", "Si", "Si", "Si", "Si", "Si", "Si", "Si", "Si", "Si", "Si", "Si", "Si", "Si", "Si", "Si", "Si", "Si", "Si", "Si", "Si", "Si", "Si", "Si", "Si", "Si", "Si", "Si", "Si", "Ge", "Si", "Si", "Si", "Si", "Ge", "Ge", "Ge", "Si", "Ge", "Si", "Si", "Si", "Si", "Ge", "Ge", "Si", "Si", "Si", "Si", "Ge", "Ge", "Si", "Ge", "Si", "Si", "Si", "Ge", "Si", "Si", "Si", "Si", "Ge", "Ge", "Ge", "Ge", "Si", "Si", "Ge", "Ge", "Si", "Ge", "Si", "Ge", "Si"], "positions_A": [[7.99, 7.99, 0.658], [1.998, 7.99, 1.974], [1.998, 1.998, 3.29], [7.99, 1.998, 4.607], [7.99, 7.99, 5.923], [1.998, 7.99, 7.239], [1.998, 1.998, 8.555], [7.99, 1.998, 9.871], [7.99, 7.99, 11.187], [1.998, 7.99, 12.504], [1.998, 1.998, 13.82], [7.99, 1.998, 15.136], [7.99, 3.995, 0.658], [1.998, 3.995, 1.974], [1.998, 5.993, 3.29], [7.99, 5.993, 4.607], [7.99, 3.995, 5.923], [1.998, 3.995, 7.239], [1.998, 5.993, 8.555], [7.99, 5.993, 9.871], [7.99, 3.995, 11.187], [1.998, 3.995, 12.504], [1.998, 5.993, 13.82], [7.99, 5.993, 15.136], [3.995, 7.99, 0.658], [5.993, 7.99, 1.974], [5.993, 1.998, 3.29], [3.995, 1.998, 4.607], [3.995, 7.99, 5.923], [5.993, 7.99, 7.239], [5.993, 1.998, 8.555], [3.995, 1.998, 9.871], [3.995, 7.99, 11.187], [5.993, 7.99, 12.504], [5.993, 1.998, 13.82], [3.995, 1.998, 15.136], [3.995, 3.995, 0.658], [5.993, 3.995, 1.974], [5.993, 5.993, 3.29], [3.995, 5.993, 4.607], [3.995, 3.995, 5.923], [5.993, 3.995, 7.239], [5.993, 5.993, 8.555], [3.995, 5.993, 9.871], [3.995, 3.995, 11.187], [5.993, 3.995, 12.504], [5.993, 5.993, 13.82], [3.995, 5.993, 15.136], [0.034, 0.007, 16.434], [2.003, 0.021, 17.793], [2.027, 1.961, 19.165], [0.03, 1.967, 20.515], [0.003, 7.968, 21.883], [1.997, 7.983, 23.199], [1.976, 1.99, 24.515], [0.001, 1.971, 25.849], [7.971, 3.988, 16.435], [1.997, 3.973, 17.843], [1.998, 6.032, 19.196], [0.0, 6.022, 20.545], [0.011, 4.018, 21.887], [2.022, 4.002, 23.233], [2.004, 6.001, 24.543], [0.029, 6.018, 25.878], [3.963, 7.969, 16.45], [5.989, 7.981, 17.763], [5.962, 2.012, 19.162], [3.966, 1.992, 20.536], [3.991, 0.006, 21.869], [5.993, 0.022, 23.173], [6.015, 1.982, 24.513], [3.995, 1.967, 25.854], [4.014, 4.019, 16.452], [5.993, 4.003, 17.814], [5.992, 5.977, 19.194], [3.995, 5.996, 20.566], [3.983, 3.988, 21.872], [5.968, 3.974, 23.206], [5.985, 6.009, 24.543], [3.965, 6.024, 25.884], [0.034, 0.007, 27.207], [2.003, 0.021, 28.566], [2.027, 1.961, 29.937], [0.03, 1.967, 31.287], [7.971, 3.988, 27.208], [1.997, 3.973, 28.616], [1.998, 6.032, 29.968], [0.0, 6.022, 31.317], [3.963, 7.969, 27.223], [5.989, 7.981, 28.535], [5.962, 2.012, 29.935], [3.966, 1.992, 31.309], [4.014, 4.019, 27.225], [5.993, 4.003, 28.587], [5.992, 5.977, 29.967], [3.995, 5.996, 31.338]]}, "superlattice_after_relaxing": {"cell_A": [[7.99, 0.0, 0.0], [0.0, 7.99, 0.0], [0.0, 0.0, 31.953]], "symbols": ["Si", "Si", "Si", "Si", "Si", "Si", "Si", "Si", "Si", "Si", "Si", "Si", "Si", "Si", "Si", "Si", "Si", "Si", "Si", "Si", "Si", "Si", "Si", "Si", "Si", "Si", "Si", "Si", "Si", "Si", "Si", "Si", "Si", "Si", "Si", "Si", "Si", "Si", "Si", "Si", "Si", "Si", "Si", "Si", "Si", "Si", "Si", "Si", "Si", "Si", "Si", "Ge", "Si", "Si", "Si", "Si", "Ge", "Ge", "Ge", "Si", "Ge", "Si", "Si", "Si", "Si", "Ge", "Ge", "Si", "Si", "Si", "Si", "Ge", "Ge", "Si", "Ge", "Si", "Si", "Si", "Ge", "Si", "Si", "Si", "Si", "Ge", "Ge", "Ge", "Ge", "Si", "Si", "Ge", "Ge", "Si", "Ge", "Si", "Ge", "Si"], "positions_A": [[7.987, 7.968, 0.697], [2.002, 7.985, 1.991], [1.998, 1.996, 3.3], [7.99, 1.998, 4.612], [7.989, 7.99, 5.925], [1.997, 7.99, 7.24], [1.997, 2.0, 8.553], [7.99, 2.0, 9.865], [7.992, 7.991, 11.171], [1.996, 7.991, 12.486], [1.997, 1.996, 13.803], [7.991, 1.972, 15.117], [7.999, 4.013, 0.686], [2.002, 3.998, 1.994], [2.003, 5.992, 3.308], [7.988, 5.991, 4.61], [7.99, 3.995, 5.925], [1.997, 3.995, 7.238], [1.997, 5.991, 8.552], [7.99, 5.991, 9.865], [7.988, 3.996, 11.183], [1.996, 3.996, 12.494], [1.994, 5.996, 13.801], [7.996, 6.021, 15.124], [3.997, 7.991, 0.669], [5.986, 7.991, 1.993], [5.991, 2.0, 3.299], [3.995, 1.998, 4.615], [3.996, 7.991, 5.929], [5.993, 7.991, 7.241], [5.993, 1.999, 8.553], [3.996, 2.0, 9.866], [3.994, 7.99, 11.173], [5.994, 7.99, 12.479], [5.995, 1.984, 13.804], [3.996, 1.975, 15.109], [3.984, 3.991, 0.657], [5.987, 3.993, 1.975], [5.986, 5.989, 3.298], [3.997, 5.991, 4.621], [3.995, 3.993, 5.929], [5.993, 3.994, 7.239], [5.993, 5.992, 8.552], [3.995, 5.99, 9.865], [3.998, 3.996, 11.186], [5.995, 3.997, 12.507], [5.997, 6.009, 13.81], [3.99, 6.02, 15.106], [0.03, 0.005, 16.458], [2.011, 0.021, 17.795], [2.031, 1.962, 19.168], [0.032, 1.967, 20.519], [0.003, 7.968, 21.885], [1.997, 7.983, 23.201], [1.976, 1.99, 24.513], [0.001, 1.971, 25.844], [7.968, 3.992, 16.46], [2.005, 3.975, 17.847], [2.006, 6.032, 19.2], [0.001, 6.023, 20.542], [0.012, 4.02, 21.887], [2.022, 4.002, 23.235], [2.004, 6.001, 24.543], [0.03, 6.018, 25.874], [3.966, 7.99, 16.434], [5.981, 7.987, 17.773], [5.959, 2.013, 19.176], [3.964, 1.993, 20.546], [3.991, 0.007, 21.875], [5.993, 0.022, 23.173], [6.015, 1.983, 24.511], [3.995, 1.965, 25.853], [4.02, 4.0, 16.446], [5.987, 4.001, 17.828], [5.985, 5.98, 19.2], [3.995, 5.997, 20.577], [3.983, 3.988, 21.879], [5.969, 3.975, 23.207], [5.985, 6.01, 24.542], [3.964, 6.025, 25.883], [0.034, 0.007, 27.198], [1.995, 0.022, 28.565], [2.021, 1.961, 29.938], [0.025, 1.989, 31.298], [7.972, 3.987, 27.2], [1.996, 3.97, 28.611], [1.99, 6.028, 29.962], [0.001, 5.997, 31.33], [3.962, 7.969, 27.227], [5.996, 7.98, 28.533], [5.967, 2.014, 29.926], [3.971, 1.989, 31.292], [4.013, 4.019, 27.221], [5.995, 4.002, 28.577], [6.0, 5.973, 29.961], [3.994, 5.997, 31.313]]}, "run_times": ["r²SCAN+rVV10 relaxation of a strained layer in VASP, 2 runs (4 to 32 atoms): 81 to 1,426 s each on 16 vCPUs (AMD EPYC, Intel Xeon).", "r²SCAN and HSE06 levels of a strained layer in VASP, 2 runs (4 to 32 atoms): 28 to 1,907 s each on 16 vCPUs (Intel Xeon).", "r²SCAN levels of a strained layer, without and with spin–orbit coupling, in VASP, 2 runs (4 to 32 atoms): 25 to 904 s each on 16 vCPUs (AMD EPYC).", "r²SCAN relaxation of the superlattice in VASP (96 atoms): 1,161 s on 60 vCPUs (AMD EPYC)."]}